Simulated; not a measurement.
{"formula": "Ti2PdIn", "space_group": "P4/mmm", "property": "optical response and colour of a metal", "method": {"name": "r²SCAN", "program": "dft", "known_error": "In our tests on 21 metals, its reflectance near 633 nm missed the measured one by 4 percentage points in the median, but by 19 to 28 in copper, TiN and AuAl₂, and in an earlier test by 38 in VN."}, "notes": ["The spectrum is that of independent particles, without local fields or spin–orbit coupling. The free electrons' damping isn't calculated, but taken as 0.1 eV. The transitions between bands are smeared by 0.1 eV, and their lifetimes, which would smooth peaks and dips, are left out.", "A reflectance is a flat surface's at normal incidence, and the colour is that of its mirror reflection in daylight. They and ε are means over polarisations. The film is free-standing and has that mean ε, and the sunlight is AM1.5G. The sphere is far smaller than the wavelength, and a value for a range is a mean over photon energy.", "These are the figures of the magnetic order that is given, and can change much with that order. The plasma energy and colour can be far off if the moments are false.", "The lowest plasmon is taken as the first energy at which ε₁ rises through zero with an ε₂ under 2, or under 5 if that zero is sharp. The strongest peak of energy loss can lie far higher. Over 8 eV ε₁ often grazes zero, so the plasmon can be many eV wide, and another zero could have counted. Its energy hasn't been tested against measurement.", "The remaining notes are on the crystal's structure and ground state.", "r²SCAN can give a metal moments that are too large, or that the real one lacks, and can choose the wrong order."], "structure": {"cell": {"a": 2.911, "c": 8.191}, "sites": [["Ti", "2g", 0, 0, 0.2263], ["Pd", "1c", 0.5, 0.5, 0], ["In", "1d", 0.5, 0.5, 0.5]], "relaxed_in": "r²SCAN", "starting_structure": "a calculated one from the Alexandria database"}, "values": {"unscreened_plasma_energy_of_free_electrons_eV": 3.57, "least_unscreened_plasma_energy_over_polarisations_eV": 2.6, "polarisation_of_plasmon_and_onset": "across c", "lowest_plasmon_eV": 12.44, "interband_onset_eV": null, "reflectance_percent": {"450 nm": 52, "550 nm": 49, "633 nm": 53, "650 nm": 54}, "permittivity_at_633_nm": {"ε1": 1.0, "ε2": 21}, "interband_ε2": {"0.5 eV": 45, "0.75 eV": 32, "1 eV": 37, "1.25 eV": 29, "1.5 eV": 22, "2 eV": 20, "3 eV": 12, "5 eV": 14}, "colour_CIELAB": {"L*": 76, "a*": 3, "b*": -1, "C*": 3}, "sunlight_absorbed_by_an_opaque_piece_percent": 45, "daylight_through_a_10_nm_film_percent": 24, "width_of_hyperbolic_range_eV": 0.0, "absorption_of_a_small_sphere_in_water_um2_per_um3": {"400 to 700 nm": 14, "700 to 1350 nm": 5.3}, "mean_interband_ε2_from_800_to_2500_nm": 32}, "ground_state": {"method": "r²SCAN", "program": "dft", "energy_above_hull_meV_per_atom": 25, "magnetic_order": "antiferromagnetic"}, "notes_on_the_results": {"notes": ["The free electrons' plasma energy is 3.57 eV (4.0 across c and 2.6 along c). The plasmon is given for light polarised across c, where the crystal conducts best. That polarisation's ε₁ first rises through zero at 0.75 eV, but with an ε₂ of 33 that is too damped to count as a plasmon. The lowest zero that is sharp, or has little loss, is the plasmon at 12.44 eV.", "Up to 8 eV, the mean ε₂ of the transitions between bands has a local peak of 16 at 4.8 eV. For light polarised across c, the ε₂ of the transitions between bands is already over 1 at 0.3 eV, the lowest energy that is looked at, so no onset is given. A clear window, in which it stays under 1 just above the plasmon, is looked for only where the plasmon lies under 5 eV.", "At 633 nm, depending on the polarisation, it reflects 56% across c and 48% along c, a contrast of 9 points by the unrounded values.", "Between 0.5 and 5 eV, a small sphere of it in water absorbs with its most prominent peak at 3.88 eV, where its cross-section for each volume is 33 μm² per μm³ and ε is 0.93 + 9.8i for the polarisation that absorbs most. The sphere's plasmon needs ε₁ near −3.5 and a small ε₂.", "From 2.63 eV to 3.50 eV, ε₁ is negative for one polarisation and positive for another, and that is the widest of several such stretches. But to count as hyperbolic it has to be larger in size than ε₂ in both, and no such range is 0.05 eV wide. Within that stretch it comes nearest at 2.88 eV, where ε is −5.1 + 15i across c and 4.3 + 10i along c."]}, "run_times": {"this_property": ["r²SCAN single point with independent-particle optics (4 atoms, 3,072 k-points, 1,536-point k-mesh for the optics, 65 bands, k·p interpolation between the k-points, spin-polarised): 3.7 min on 4 vCPUs (Intel Xeon)."]}}